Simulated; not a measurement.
{"title": "The residual resistivity of HfN (rock salt) with C on sites of N, 5.8 for each 100 of all its sites, which is 12% of its N sites", "composition, at.%": {"Hf": 50.0, "N": 44.2, "C": 5.8}, "the perfect crystal": "HfN (rock salt), Fm-3m (225)", "series": ["The residual resistivity of HfN (rock salt) with C on sites of N", "The residual resistivity of HfN (rock salt) with defects, about 6 for each 100 of all the crystal's sites", "The residual resistivity of nitrides with C on sites of N, about 6 for each 100 of all the crystal's sites"], "method": "The Kubo–Greenwood formula, summed by our own script on the levels and velocities of plane-wave PAW DFT in VASP 6.6.1, in r²SCAN, PBEsol and LDA, all on structures that PBEsol relaxed at 520 eV on 2×2×2 k-points. Each method has one self-consistent run on each cell, on 8 other inequivalent k-points, at 400 eV, with a Gaussian smearing of 0.1 eV and the PBE PAW datasets C, N and Hf_pv. The runs have no spin, and no moments were tried. A periodic cell conducts perfectly by itself, so each one's conductivity, as a mean over directions, was summed with an added scattering rate η of 0.1 to 0.5 eV (a Lorentzian's half width), and fitted to 1/(ρ + aη) + cη. The result is the cells' mean ρ, and the extrapolation is our own. The atoms are at rest, so it leaves out phonons, as well as grain boundaries, surfaces, spin–orbit coupling and localisation beyond the cell.", "structures found by": "Three supercells of different shapes each had 104 Hf and 104 N sites. In each, 12 random N atoms were replaced by C. Each cell was shaken and relaxed on the learned potential PET-MAD, and PBEsol then relaxed its atoms and its cell. The disorder is frozen in, and wasn't annealed. We didn't calculate whether the crystal would hold so much, or would hold it in this form, so a real film may instead have other defects, clusters or a second phase.", "our tests": "We compared about 680 of our results with about 3 defects for each 100 sites, in PBEsol, with the dilute limit by another method and program, which they needn't match exactly. In hosts with ample carriers, about 530 defects with no spin gave a median of 0.99 times that limit, with four fifths between 0.78 and 1.22 times, and all between 0.3 and 2.5. Another 70 weak scatterers, whose limit is under 5 µΩ·cm, gave 0.8 to 2.3 times, and 34 that were run with spin 0.2 to 1.9. In semimetals and other hosts with few carriers, 46 gave 0.1 to 3.3 times. That leaves out the cases that we call unresolved and ten whose guests lay in another place, and no larger amount was compared. The functionals share these errors, so their spread is no bound on them.", "lab check": "This method narrowly passed its lab check on crystals. r²SCAN (or PBEsol, for three with moments) was off by a factor of 1.32 on average, where our limit for passing is 1.35, against the measured residual resistivities of 21 crystals with 2 to 26% of vacancies or solutes. It gave 0.6 to 1.3 times the measured value, but 3.5 times for one nitride whose perfect crystal is unstable. It put in the right order all ten pairs that differ only in amount, and whose measured values differ by over 20%. None had interstitials or exchanged atoms, and none was of NiAl, TiN, Ru, Mo, Rh or Ir.", "doubts": ["Some of these results are doubtful; see the notes after them."], "results": {"r²SCAN": {"the residual resistivity, in µΩ·cm": 3.4, "the same from each cell alone, µΩ·cm": [2.5, 3.6, 4.2], "the same from η of 0.2 to 0.6 eV, µΩ·cm": 3.8, "the same for the perfect crystal, which should give zero, µΩ·cm": 0.1, "states at the Fermi level, per eV and atom": 0.3, "the perfect crystal's states there": 0.28}, "PBEsol": {"the residual resistivity, in µΩ·cm": 3.4, "the same from each cell alone, µΩ·cm": [2.6, 3.4, 4.0], "the same from η of 0.2 to 0.6 eV, µΩ·cm": 3.7, "the same for the perfect crystal, which should give zero, µΩ·cm": 0.1, "states at the Fermi level, per eV and atom": 0.31, "the perfect crystal's states there": 0.29}, "LDA": {"the residual resistivity, in µΩ·cm": 3.3, "the same from each cell alone, µΩ·cm": [2.7, 3.4, 3.9], "the same from η of 0.2 to 0.6 eV, µΩ·cm": 3.7, "the same for the perfect crystal, which should give zero, µΩ·cm": 0.1, "states at the Fermi level, per eV and atom": 0.31, "the perfect crystal's states there": 0.29}}, "the methods' range, as % of their mean": 3, "the resistivity over the number of defects for each 100 of all the sites, µΩ·cm": {"r²SCAN": 0.59, "PBEsol": 0.59, "LDA": 0.57}, "each element's rough share of the states at the Fermi level within the atoms' spheres, in r²SCAN, %": {"Hf": 83, "N": 15, "C": 2}, "the relaxed cells, in PBEsol": {"density, g/cm³": 14.0, "the perfect crystal's density, g/cm³": 14.1, "swelling over the perfect crystal with as many sites, % by volume (unsure by 0.5 points or more)": 1.0, "the largest principal strain of any cell against the perfect crystal, at equal volumes, % (unsure by up to 2 points)": 0.2, "rms move of the atoms from their sites, Å": 0.02, "shortest and typical distance from an atom of the first element to the nearest of the second, Å": {"C–C": [3.18, 3.2], "C–N": [3.15, 3.18], "C–Hf": [2.22, 2.23], "N–N": [3.14, 3.16], "N–Hf": [2.23, 2.24], "Hf–Hf": [3.13, 3.17]}}, "the first cell": {"vectors, Å": [[6.757, -9.018, 6.768], [-11.25, -6.744, 0.014], [4.516, -6.749, -11.272]], "atoms, Å": [["C", 6.77, -15.76, -2.25], ["C", -6.74, -11.25, -6.74], ["C", 2.27, -6.76, -2.26], ["C", 0.01, -11.27, 0.0], ["C", 4.51, -11.27, 4.51], ["C", -2.25, -6.76, -2.26], ["C", 0.02, -6.75, 0.02], ["C", 0.01, -9.01, 2.27], ["C", 4.5, -6.76, 4.51], ["C", 0.02, -20.25, -4.49], ["C", -4.51, -6.75, 0.02], ["C", -2.24, -15.74, -6.75], ["N", -2.24, -17.99, -4.47], ["N", -2.25, -9.0, -9.01], ["N", 9.01, -13.5, -2.24], ["N", 0.01, -18.0, -2.24], ["N", 2.27, -11.26, -6.76], ["N", 4.5, -9.01, -6.76], ["N", -4.49, -13.49, -6.75], ["N", 0.02, -15.75, -4.48], ["N", 2.26, -13.51, -4.49], ["N", 4.51, -11.26, -4.5], ["N", -4.49, -15.75, -4.48], ["N", 2.25, -15.77, -2.25], ["N", 4.5, -13.5, -2.24], ["N", 6.77, -11.25, -2.25], ["N", -2.24, -15.76, -2.24], ["N", -4.48, -8.99, -6.76], ["N", 4.5, -15.76, 0.02], ["N", 6.76, -13.51, 0.02], ["N", -2.24, -18.01, 0.03], ["N", -2.23, -11.23, -6.76], ["N", 0.01, -9.0, -6.76], ["N", 2.26, -6.76, -6.76], ["N", -2.23, -13.49, -4.48], ["N", 0.01, -11.24, -4.5], ["N", 2.26, -9.01, -4.51], ["N", 4.52, -6.76, -4.51], ["N", -4.48, -11.25, -4.48], ["N", 0.02, -13.52, -2.25], ["N", 2.27, -11.26, -2.26], ["N", 4.52, -9.01, -2.26], ["N", -4.47, -13.5, -2.25], ["N", 0.02, -15.77, 0.02], ["N", 2.27, -13.52, 0.01], ["N", 4.52, -11.26, 0.0], ["N", -4.48, -15.76, 0.02], ["N", -4.5, -6.75, -4.52], ["N", 4.51, -13.52, 2.24], ["N", 6.77, -11.27, 2.25], ["N", -2.23, -15.76, 2.28], ["N", -2.24, -9.01, -4.51], ["N", 0.01, -6.75, -4.52], ["N", 2.25, -4.5, -4.5], ["N", -6.74, -9.0, -4.49], ["N", -2.24, -11.26, -2.26], ["N", 0.01, -9.02, -2.28], ["N", -6.73, -11.24, -2.23], ["N", -2.24, -13.52, 0.02], ["N", 2.29, -9.02, 0.0], ["N", 4.53, -6.76, 0.01], ["N", -4.5, -11.26, 0.02], ["N", 0.02, -13.53, 2.28], ["N", 2.27, -11.27, 2.26], ["N", 4.52, -9.01, 2.24], ["N", -4.48, -13.5, 2.25], ["N", -6.76, -6.75, -2.26], ["N", 2.25, -13.51, 4.51], ["N", -4.48, -15.76, 4.52], ["N", -4.49, -9.02, -2.25], ["N", 0.02, -4.49, -2.25], ["N", -8.99, -8.99, -2.24], ["N", -2.26, -9.03, 0.01], ["N", 2.26, -4.49, 0.02], ["N", -6.76, -9.01, 0.01], ["N", -2.26, -11.26, 2.27], ["N", 2.27, -6.75, 2.27], ["N", -6.75, -11.25, 2.26], ["N", -2.23, -13.5, 4.51], ["N", 0.0, -11.27, 4.54], ["N", 2.25, -9.01, 4.52], ["N", 0.03, -17.99, -6.76], ["N", -6.75, -4.49, 0.01], ["N", 6.77, -18.01, -4.5], ["N", 9.02, -15.76, -4.5], ["N", -2.24, -4.49, 0.03], ["N", 0.01, -2.25, 0.02], ["N", -9.01, -6.75, 0.02], ["N", -4.5, -9.02, 2.26], ["N", -2.26, -6.75, 2.29], ["N", 0.0, -4.49, 2.27], ["N", -4.5, -15.74, -9.01], ["N", 2.27, -15.76, -6.75], ["N", 4.51, -13.51, -6.74], ["N", 6.75, -11.26, -6.75], ["N", 2.28, -18.0, -4.49], ["N", 4.51, -15.76, -4.5], ["N", 6.75, -13.5, -4.5], ["N", -2.24, -13.49, -9.01], ["N", 0.02, -11.25, -9.01], ["N", 2.27, -9.0, -9.01], ["N", 4.52, -6.76, -9.02], ["N", -4.47, -11.24, -9.01], ["N", 0.02, -13.49, -6.75], ["Hf", 6.78, -13.51, -6.75], ["Hf", 2.26, -20.26, -4.5], ["Hf", 4.52, -18.01, -4.49], ["Hf", 6.76, -15.75, -4.49], ["Hf", 9.03, -13.51, -4.52], ["Hf", 0.01, -13.51, -9.02], ["Hf", 2.26, -11.26, -9.0], ["Hf", 4.51, -9.0, -9.01], ["Hf", -2.23, -17.99, -6.75], ["Hf", 0.0, -15.74, -6.75], ["Hf", 2.26, -13.51, -6.73], ["Hf", 4.51, -11.26, -6.75], ["Hf", 0.02, -18.02, -4.5], ["Hf", 2.27, -15.75, -4.49], ["Hf", 4.5, -13.51, -4.49], ["Hf", 6.76, -11.25, -4.51], ["Hf", 0.02, -20.26, -2.23], ["Hf", 2.26, -18.01, -2.24], ["Hf", 4.53, -15.76, -2.25], ["Hf", 6.76, -13.52, -2.24], ["Hf", -4.48, -13.49, -9.0], ["Hf", -2.22, -11.25, -9.01], ["Hf", 0.02, -8.98, -9.01], ["Hf", 2.25, -6.74, -9.01], ["Hf", -4.47, -15.75, -6.75], ["Hf", -2.23, -13.5, -6.75], ["Hf", 0.02, -11.25, -6.76], ["Hf", 2.25, -9.01, -6.76], ["Hf", 4.51, -6.74, -6.76], ["Hf", -2.23, -15.74, -4.51], ["Hf", 0.01, -13.5, -4.5], ["Hf", 2.26, -11.26, -4.51], ["Hf", 4.51, -9.01, -4.51], ["Hf", -2.23, -18.0, -2.22], ["Hf", 0.0, -15.76, -2.23], ["Hf", 2.26, -13.52, -2.24], ["Hf", 4.52, -11.26, -2.26], ["Hf", 0.02, -18.03, 0.02], ["Hf", 2.26, -15.76, 0.0], ["Hf", 4.51, -13.51, 0.0], ["Hf", 6.76, -11.26, 0.0], ["Hf", -4.5, -11.24, -6.75], ["Hf", -2.23, -8.99, -6.77], ["Hf", 0.01, -6.74, -6.79], ["Hf", 2.27, -4.5, -6.75], ["Hf", -4.48, -13.5, -4.5], ["Hf", -2.23, -11.25, -4.51], ["Hf", 0.01, -9.0, -4.52], ["Hf", 2.26, -6.75, -4.49], ["Hf", -4.48, -15.75, -2.23], ["Hf", -2.23, -13.52, -2.23], ["Hf", 0.01, -11.27, -2.23], ["Hf", 2.27, -8.99, -2.25], ["Hf", 4.51, -6.76, -2.25], ["Hf", -2.23, -15.76, 0.02], ["Hf", 0.01, -13.51, 0.01], ["Hf", 2.25, -11.27, 0.0], ["Hf", 4.53, -9.01, -0.01], ["Hf", -2.23, -18.01, 2.28], ["Hf", 0.01, -15.77, 2.26], ["Hf", 2.26, -13.52, 2.26], ["Hf", 4.52, -11.26, 2.28], ["Hf", -6.74, -11.25, -4.5], ["Hf", -4.49, -9.0, -4.51], ["Hf", -2.24, -6.75, -4.49], ["Hf", 0.0, -4.5, -4.5], ["Hf", -4.49, -11.27, -2.23], ["Hf", -2.24, -9.0, -2.25], ["Hf", 0.01, -6.75, -2.23], ["Hf", 2.27, -4.52, -2.24], ["Hf", -4.48, -13.52, 0.0], ["Hf", -2.23, -11.27, 0.01], ["Hf", 0.01, -9.01, 0.02], ["Hf", 2.26, -6.75, -0.01], ["Hf", -4.48, -15.76, 2.26], ["Hf", -2.23, -13.52, 2.27], ["Hf", 0.01, -11.26, 2.25], ["Hf", 2.25, -9.01, 2.26], ["Hf", 4.51, -6.76, 2.27], ["Hf", -2.24, -15.75, 4.53], ["Hf", 0.02, -13.52, 4.53], ["Hf", 2.27, -11.26, 4.52], ["Hf", 4.51, -9.01, 4.51], ["Hf", -6.74, -8.99, -2.24], ["Hf", -4.5, -6.76, -2.23], ["Hf", -2.25, -4.5, -2.25], ["Hf", -0.01, -2.25, -2.25], ["Hf", -6.75, -11.26, 0.01], ["Hf", -4.51, -8.99, 0.0], ["Hf", -2.25, -6.76, -0.01], ["Hf", 0.01, -4.52, 0.01], ["Hf", -4.5, -11.26, 2.26], ["Hf", -2.23, -9.01, 2.27], ["Hf", 0.01, -6.76, 2.25], ["Hf", 2.26, -4.5, 2.27], ["Hf", -4.5, -13.51, 4.53], ["Hf", -2.24, -11.26, 4.53], ["Hf", 0.01, -9.01, 4.51], ["Hf", -9.0, -8.99, 0.01], ["Hf", -6.75, -6.75, 0.0], ["Hf", -4.49, -4.52, 0.0], ["Hf", -2.25, -2.24, -0.02], ["Hf", 0.02, -22.49, -4.49], ["Hf", -6.76, -9.0, 2.28]]}, "notes_on_the_results": {"doubts": ["Spin–orbit coupling, which these values lack, could matter for so weak a scatterer, as the cells have 5d atoms. We haven't sized it here, but in our other runs it raised some such defects' resistivities in other hosts by half or more."]}, "run_times": ["relaxations with the learned potential PET-MAD, and not DFT, 4 runs (208 atoms): 17 to 40 s each on 4 vCPUs (AMD EPYC, Intel Xeon).", "PBEsol relaxation, in VASP, 4 runs (208 atoms): 1,002 to 2,040 s each on 32 vCPUs (AMD EPYC, Intel Xeon).", "r²SCAN single point with optical matrix elements, in VASP, 6 runs (208 atoms): 1,180 to 2,857 s each on 32 vCPUs (AMD EPYC, Intel Xeon).", "PBEsol single point with optical matrix elements, in VASP, 6 runs (208 atoms): 1,221 to 2,605 s each on 32 vCPUs (AMD EPYC, Intel Xeon).", "LDA single point with optical matrix elements, in VASP, 6 runs (208 atoms): 1,172 to 2,278 s each on 32 vCPUs (AMD EPYC)."]}